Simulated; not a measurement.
{"formula": "NaInP2S6", "space_group": "Fdd2", "property": "spin–orbit splittings at the band edges", "method": {"name": "r²SCAN with spin–orbit coupling", "program": "dft", "known_error": "In our tests on 11 semiconductors with no atom heavier than tellurium, r²SCAN's split-off energies were typically 5% under the measured ones (in Carrier and Wei, arXiv:cond-mat/0403409), while its gaps are usually too narrow, and its spin splittings have had only one test against measurement (Sakano et al., arXiv:1205.3005)."}, "notes": ["The bands, and so the gap, were made self-consistent with spin–orbit coupling, with no atom moved.", "Coordinates of k are in the reciprocal axes of the conventional cell.", "The remaining notes are on the crystal's structure and ground state.", "The gap in r²SCAN+rVV10 is typically 20 to 30% too narrow, by our tests."], "values": {"r²SCAN_gap_without_the_coupling_eV": 2.67, "r²SCAN_gap_with_the_coupling_eV": 2.66, "valence_top_at": "near k = (0.08, 1, 1)", "conduction_bottom_at": "Γ", "valence_spin_splitting_meV": 19, "valence_spin_splitting_coefficient_α_eV_Å": 0.17, "conduction_spin_splitting_meV": 0, "conduction_spin_splitting_coefficient_α_eV_Å": "under 0.05"}, "structure": {"cell": {"a": 8.099, "b": 11.256, "c": 21.627}, "sites": [["Na", "8a", 0, 0, 0], ["In", "8a", 0, 0, 0.3293], ["P", "16b", 0.1123, 0.4429, 0.6735], ["S", "16b", 0.0023, 0.2319, 0.3473], ["S", "16b", 0.0098, 0.2392, 0.5014], ["S", "16b", 0.0265, 0.2744, 0.6694]], "relaxed_in": "r²SCAN+rVV10", "starting_structure": "a guess, made by putting other elements into another crystal's structure, and relaxing or resizing it with learned potentials"}, "ground_state": {"method": "r²SCAN+rVV10", "program": "dft", "energy_above_hull_meV_per_atom": 0, "magnetic_order": "none"}, "notes_on_the_results": {"notes": ["Without the coupling, neither edge is a threefold level that lies clear of the other bands, so no split-off energy is given.", "Spins at the valence edge: the band's two branches lie 19 meV apart. The edge lies 0.065 Å⁻¹ from the zone-boundary point k = (0, 1, 1), where time reversal makes them meet, and 5.8 meV higher than the band there. Near that point they part by 2αk, with a linear coefficient α of 0.17 eV Å along [1 0 0] and next to nothing across it. The spins keep mostly to one axis, along [0 1 0]. Their component along it makes up 100% of their squared length, with each direction of k weighted by its splitting squared. Rashba's pattern makes up 50% of the spins' squared length, with the same weights.", "Spins at the conduction edge: the band's two branches lie within 1 meV of each other. Near Γ they have no splitting that is linear in k, or one with a coefficient under 0.05 eV Å. The fit gives about 0.014, which is too small to be resolved here."]}, "run_times": {"this_property": ["r²SCAN single point (20 atoms, 24 k-points): 18 s on 4 vCPUs (Intel Xeon).", "r²SCAN single point (20 atoms, 96 k-points): 17 s on 16 vCPUs (Intel Xeon).", "r²SCAN single point with band energies, 3 runs (20 atoms, 24 k-points): from 12 s (bands at 39 k-points) to 21 s (bands at 35 k-points) on 16 vCPUs, summing to 48 s.", "r²SCAN+SOC single point with band energies (20 atoms, 24 k-points, with a search for the band edges over many further k-points): 1.8 min on 16 vCPUs (Intel Xeon).", "Together these used 48 vCPU-minutes."]}}